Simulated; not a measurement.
{"formula": "Ca2NF", "space_group": "I4_1/amd", "property": "band gap under pressure", "method": {"name": "r²SCAN, from cells of slightly less and more volume with the shape and atoms relaxed, at 0 K", "program": "dft", "known_error": "In our tests of r²SCAN on nine mostly stiff crystals without moments, the gap's dE/d ln V was on average 1.0 eV from the measured one and its dE/dP 7 meV per GPa, though a soft crystal's error per GPa can be many times that."}, "notes": ["The remaining notes are on the crystal's structure and ground state.", "The gap in r²SCAN is typically 20 to 30% too narrow, by our tests."], "caution": "Some of these results are doubtful; see the notes after them.", "values": {"gap_slope_with_pressure_meV_per_GPa": 43.8, "gap_slope_with_log_volume_eV": -3.05, "least_direct_gap_slope_with_log_volume_eV": null, "hydrostatic_bulk_modulus_GPa": 69.7}, "structure": {"origin_choice": 2, "cell": {"a": 4.878, "c": 10.276}, "sites": [["Ca", "8e", 0, 0.25, 0.1043], ["N", "4a", 0, 0.75, 0.125], ["F", "4b", 0, 0.25, 0.375]], "relaxed_in": "r²SCAN", "starting_structure": "a calculated one from the Alexandria database"}, "ground_state": {"method": "r²SCAN", "program": "dft", "energy_above_hull_meV_per_atom": 0, "band_gap_eV": 2.22, "magnetic_order": "none"}, "notes_on_the_results": {"notes": ["With 2% less and more volume (steps of 0.02 in ln V), and the shape and atoms relaxed, the pressure changes by +1.47 and −1.32 GPa, which is a bulk modulus of 69.7 GPa. Each 1% of volume changes a by 0.19% and c by 0.62%.", "The r²SCAN gap changes by +59 meV when squeezed and by −63 meV when stretched, so dE/d ln V is −3.05 eV and dE/dP is 43.8 meV per GPa.", "The least direct gap changes by −84 meV when squeezed and by +16 meV when stretched. Those make no single slope. The squeezed side alone gives a dE/d ln V of 4.20 eV and the stretched side 0.78, and neither counts as a result."]}, "run_times": {"this_property": ["r²SCAN relaxation in a fixed cell, 7 runs (8 atoms, 400 k-points): from 8 s (1 step) to 16 s (3 steps) on 4 vCPUs (AMD EPYC), summing to 73 s.", "r²SCAN single point with band energies, 3 runs (8 atoms, 75 k-points, bands at 40 k-points): 7 to 8 s each on 4 vCPUs (AMD EPYC), summing to 22 s.", "Together these used 6.3 vCPU-minutes."]}}